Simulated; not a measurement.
{"formula": "LaPd2Al2", "space_group": "I4/mmm", "property": "Bader charges", "method": {"name": "r²SCAN, with Bader's analysis of the density", "program": "our DFT code", "known_error": "In our tests on over 100 crystals, our DFT code's and VASP's mean charges of an element differed by 0.01 e in the median, and by about 0.3 e at most, in perchlorates, where our DFT code's match a calculation with all the electrons."}, "notes": ["A Bader charge is not an oxidation state: in a salt it's usually smaller, and in an alloy it also counts how the atoms share the space.", "Our own script averages the atoms' charges, and gives any maximum of the density on a bond between two like atoms of a non-metal or metalloid to those atoms.", "Electrons between the atoms, as in an electride, count as an atom's unless the density has a maximum there."], "caution": "The crystal's structure or ground state is in some doubt; see the notes after the results.", "values": {"mean_charges_e": {"La": 1.57, "Pd": -1.8, "Al": 1.02}, "mean_basin_volumes_Å3": {"La": 22.5, "Pd": 26.0, "Al": 12.8}}, "structure": {"cell": {"a": 4.433, "c": 10.181}, "sites": [["La", "2a", 0, 0, 0], ["Pd", "4d", 0, 0.5, 0.25], ["Al", "4e", 0, 0, 0.3655]], "relaxed_in": "r²SCAN", "starting_structure": "a calculated one from the Alexandria database"}, "ground_state": {"method": "r²SCAN", "program": "our DFT code", "energy_above_hull_meV_per_atom": 58, "magnetic_order": "none"}, "notes_on_the_results": {"notes": ["The remaining notes are on the crystal's structure and ground state.", "Another structure of this formula, one from the Materials Project in space group P4/nmm, lies 56 meV per atom below the crystal."]}, "run_times": {"this_property": ["Our DFT code, r²SCAN single point with Bader charges (5 atoms, 864 k-points): 18 s on 4 vCPUs (Intel Xeon)."]}}